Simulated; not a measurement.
{"formula": "Ba2ScAs2", "space_group": "Ibam", "property": "relaxed structure and formation energy", "method": {"name": "r²SCAN+rVV10", "program": "dft", "known_error": "On compounds with a large volume per atom in our tests, it missed measured formation enthalpies by 0.06 eV per atom and volumes by 1.7% on average. Its competing phases and elements may have used any of our builds. Put on one zero, their energies agreed within 0.13 meV per atom in nine of ten, but about one magnetic run in fifty ended in another state."}, "notes": ["A learned potential took the relaxation's first steps, and DFT finished it. No distortion of lower symmetry was looked for, except any that an order of spins or orbitals brings, so the crystal may be unstable against one.", "The hull is built from a list of measured and predicted phases of these elements, in the same method. Most of those were relaxed by a learned potential and then loosely by DFT, which in a few left the potential's cell as it was.", "In our tests the cohesive energies of 22 transition metals missed by 0.4 eV per atom on average, and a compound carries its elements' errors in proportion.", "The states at the Fermi level are averaged over about 0.1 eV.", "Our list of phases has no other structure of this formula, so none was compared."], "caution": "Some of these results are doubtful; see the notes after them.", "structure": {"cell": {"a": 7.226, "b": 13.37, "c": 6.655}, "sites": [["Ba", "8j", 0.1676, 0.353, 0], ["Sc", "4a", 0, 0, 0.25], ["As", "8j", 0.2117, 0.1078, 0]], "relaxed_in": "r²SCAN+rVV10", "before_relaxation": {"source": "a calculated one from the Alexandria database", "space_group": "Ibam", "cell": {"a": 7.32, "b": 13.464, "c": 6.731}, "sites": [["Ba", "8j", 0.1671, 0.3526, 0], ["Sc", "4a", 0, 0, 0.25], ["As", "8j", 0.2114, 0.1062, 0]]}}, "values": {"formation_energy_eV_per_atom": -1.32, "energy_above_hull_meV_per_atom": 35, "cohesive_energy_eV_per_atom": 4.28, "band_gap_eV": 0.0, "states_at_fermi_level_per_eV_per_atom": 0.41, "unenhanced_sommerfeld_coefficient_mJ_per_K2_per_mol_of_atoms": 0.98, "density_g_per_cm3": 4.85, "volume_Å3_per_atom": 32.15, "magnetic_order": "antiferromagnetic", "kind_of_order_is_decided_in_this_method": true, "net_moment_μB_per_formula_unit": 0.0, "dimensions_of_bonding": 3, "is_polar": false, "nearest_neighbours_Å": {"Sc–As": 2.68, "Ba–As": 3.29}, "neighbours": {"Ba": "5 As at 3.29 to 3.52 Å and 2 Sc at 3.52 Å [1 more As at 3.97 Å]", "Sc": "4 As at 2.68 Å and 2 Sc at 3.33 Å [ScAs₄ tetrahedron, angles 103 to 115°]", "As": "2 Sc at 2.68 Å (77° apart) and 5 Ba at 3.29 to 3.52 Å"}, "lowest_mixture_of_other_formulas": [{"formula": "Ba20As13", "space_group": "Fdd2", "share_of_atoms": 0.574, "formation_energy_eV_per_atom": -1.345, "structure_is_from": "the Materials Project"}, {"formula": "Sc3As2", "space_group": "Pnma", "share_of_atoms": 0.304, "formation_energy_eV_per_atom": -1.343, "structure_is_from": "the Materials Project"}, {"formula": "Ba3ScAs3", "space_group": "P2_1/c", "share_of_atoms": 0.122, "formation_energy_eV_per_atom": -1.434, "structure_is_from": "Alexandria"}], "energy_above_that_mixture_meV_per_atom": 35}, "notes_on_the_results": {"notes": ["Through its 5 As, Ba shares edges with 7 Ba and 2 Sc, and corners with 6 Ba (Ba–As–Ba 87 to 171°) and 6 Sc. Through its 4 As, Sc shares edges with 4 Ba and 2 Sc, and corners with 12 Ba.", "The formation energy is relative to bcc Ba, hcp Sc (ferromagnetic in r²SCAN+rVV10, unlike the real metal; the moments lower that metal by about 40 meV per Sc atom) and grey As.", "DFT often gives a metal weak moments that the real one lacks, so this one's may not be real."]}, "run_times": {"relaxation_and_ground_state": ["The learned potential PET-MAD, first guess at the structure, which DFT may not use (10 atoms): 14 s on 4 vCPUs (AMD EPYC).", "r²SCAN+rVV10 single point, 2 runs (10 atoms): 14 s (120 k-points, light settings) and 16 s (32 k-points, spin-polarised) on 4 vCPUs (AMD EPYC).", "r²SCAN+rVV10 single point, 12 runs (spin-polarised): from 8 s (10 atoms, 120 k-points, light settings) to 31 s (40 atoms, 32 k-points, light settings) on 16 vCPUs (AMD EPYC), summing to 3.5 min.", "r²SCAN+rVV10 relaxation (10 atoms, 135 k-points, spin-polarised, 6 steps): 22 s on 16 vCPUs (AMD EPYC).", "r²SCAN+rVV10 single point with band energies (20 atoms, 150 k-points, bands at 85 k-points, spin-polarised): 86 s on 16 vCPUs (AMD EPYC).", "Together these used 88 vCPU-minutes."]}}